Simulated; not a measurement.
{"material": "amorphous Sr₀.₇Dy₀.₃O₁.₁₅ on 4H-SiC", "family": "amorphous insulators on GaN and silicon carbide", "design": {"channel": "4H-SiC", "host": "Sr", "guest": "Dy", "share": 0.3, "nitrogen": 0}, "what": "one cell of amorphous Sr₀.₇Dy₀.₃O₁.₁₅", "formula": "Dy14Sr32O53", "method": "Quenched from the melt with the learned potential PET-MAD, which also gave the vibrations, and relaxed with its cell in r²SCAN (our DFT code). The gap with vibrations is from one snapshot, so its difference from the gap at rest is noisy. A gap is at Γ. It passes over one filled level for every 20 anions, and up to as many empty ones that are spread over fewer than ten atoms. The optical permittivity is from r²SCAN in VASP.", "check_against_measurements": {"summary": "Barriers for holes were compared with 18 photoemission values from three groups, mostly of simple oxides on GaN. A change of insulator within one group's values was 0.63 eV off, against 1.03 eV for predicting no change, but among the metal oxides alone it was hardly better than predicting no change. Barriers for electrons failed the same check (1.6 eV off, no better than no change), and oxynitrides, the interface's own dipole and the other properties are unchecked.", "properties": {"barrier for holes": {"bar": "missed, with an error in a change of 0.63 eV, where 0.5 was allowed and predicting no change gives 1.03", "least_change_taken_as_resolved": "0.65 eV"}}, "failed": {"barrier for electrons": "an error in a change of 1.63 eV, against a bar of 0.50 and 1.60 for predicting no change"}}, "known_limit": "Against 12 measured cases on GaN and SiC, ten of this method's conduction edges were within about 0.8 eV, as often high as low. MgO's was about 3 eV too low, and that of an oxide of Al and Ti 1.5 eV too high. So a change in the barrier for electrons between insulators was no better than predicting none. Where our DFT code holds a lanthanide's 4f shell in the core, it uses pslibrary's PAW files with an added f projector. That projector was set by agreement with VASP, so a repeat in VASP isn't wholly independent.", "caveats": ["The learned potential treated Dy as Y. DFT has Dy with its 4f shell in the core, so the edges leave out any 4f levels.", "By our own rule, a cell is partly crystallised if its cations' strongest Bragg peak is over half a perfect crystal's. Glassy ones have 0.15 to 0.4 of it, and some lie between.", "The hybrid's gaps of these glasses can miss those of real films by about 2 eV either way. Silica's is 9.9 eV against a measured 8.9 (Afanas'ev and Stesmans, 2000), and MgO's barriers on GaN are 2.3 eV for holes and 0.1 for electrons, against a measured 1.2 and 2.8 (Supardan and colleagues, 2019)."], "quench_ps": 14.4, "partly_crystallised": false, "gap_ev": {"r2scan": 2.564, "hse06": 3.503, "dielectric_dependent_pbe0": 4.566, "dielectric_dependent_pbe0_with_vibrations": 4.155}, "cations": {"Dy": {"anions_around": 5.429, "median_bond_angstrom": 2.258}, "Sr": {"anions_around": 5.344, "median_bond_angstrom": 2.516}}, "largest_force_left_ev_angstrom": 0.026, "structure_from_learned_potential": {"lattice_angstrom": [[12.502, 0.0, 0.0], [0.0, 12.502, 0.0], [0.0, 0.0, 12.502]], "sites_fractional": [["Dy", 0.0736, 0.2677, 0.3347], ["Dy", 0.9321, 0.6257, 0.9599], ["Dy", 0.3282, 0.2932, 0.8636], ["Sr", 0.9622, 0.6379, 0.6863], ["Sr", 0.5794, 0.3378, 0.1288], ["O", 0.4292, 0.3463, 0.2538], ["O", 0.2696, 0.7796, 0.7166], ["Dy", 0.0457, 0.3306, 0.0708], ["O", 0.5165, 0.9816, 0.7739], ["O", 0.8917, 0.8504, 0.3757], ["O", 0.2709, 0.8317, 0.4281], ["O", 0.5347, 0.721, 0.6917], ["O", 0.1578, 0.5045, 0.6979], ["Dy", 0.8377, 0.331, 0.5813], ["Sr", 0.2994, 0.2649, 0.1243], ["O", 0.7068, 0.8833, 0.2008], ["O", 0.7373, 0.3002, 0.7354], ["O", 0.1326, 0.1052, 0.3777], ["Sr", 0.2078, 0.6329, 0.8278], ["O", 0.0353, 0.7131, 0.8529], ["Sr", 0.0959, 0.014, 0.2127], ["O", 0.8114, 0.6614, 0.2296], ["Dy", 0.2864, 0.0097, 0.4105], ["O", 0.7869, 0.9748, 0.7306], ["Sr", 0.8133, 0.1973, 0.0571], ["O", 0.2161, 0.2524, 0.7265], ["Sr", 0.3089, 0.3954, 0.6117], ["Sr", 0.3962, 0.5318, 0.0717], ["O", 0.7066, 0.1131, 0.9311], ["O", 0.3295, 0.1244, 0.8913], ["Sr", 0.4202, 0.8111, 0.8231], ["O", 0.9318, 0.5036, 0.829], ["O", 0.1614, 0.3693, 0.2202], ["Sr", 0.5938, 0.2568, 0.8675], ["O", 0.9548, 0.2351, 0.199], ["Sr", 0.7902, 0.2484, 0.3258], ["Sr", 0.0612, 0.368, 0.7934], ["Sr", 0.3837, 0.1015, 0.6982], ["O", 0.0281, 0.8109, 0.6006], ["O", 0.9619, 0.2392, 0.9413], ["Sr", 0.7726, 0.5024, 0.1201], ["O", 0.9413, 0.331, 0.4314], ["O", 0.9807, 0.4967, 0.0769], ["Sr", 0.851, 0.144, 0.7876], ["Sr", 0.5836, 0.373, 0.618], ["Dy", 0.8943, 0.8064, 0.2025], ["Sr", 0.6815, 0.7423, 0.0708], ["O", 0.6233, 0.8174, 0.8967], ["Sr", 0.0871, 0.4832, 0.5174], ["O", 0.7579, 0.5908, 0.9474], ["O", 0.9635, 0.2492, 0.6657], ["Dy", 0.774, 0.4456, 0.8393], ["O", 0.282, 0.5494, 0.4849], ["O", 0.382, 0.6492, 0.9224], ["O", 0.7116, 0.4099, 0.2724], ["O", 0.0802, 0.7953, 0.2157], ["O", 0.2384, 0.0213, 0.5912], ["Sr", 0.0969, 0.5751, 0.211], ["Sr", 0.8614, 0.8998, 0.5645], ["Sr", 0.7048, 0.7828, 0.3666], ["O", 0.6851, 0.2732, 0.4858], ["O", 0.1673, 0.1266, 0.0816], ["O", 0.6472, 0.5136, 0.7341], ["O", 0.4536, 0.3857, 0.4673], ["O", 0.0255, 0.5926, 0.3821], ["Dy", 0.5969, 0.9841, 0.9305], ["Sr", 0.3563, 0.71, 0.5551], ["Sr", 0.0663, 0.7747, 0.4171], ["Sr", 0.1238, 0.1339, 0.8913], ["O", 0.4501, 0.2915, 0.7309], ["O", 0.1925, 0.3326, 0.4567], ["O", 0.4396, 0.341, 0.9926], ["Sr", 0.2773, 0.7766, 0.249], ["O", 0.8485, 0.5056, 0.5842], ["O", 0.4405, 0.0945, 0.4024], ["O", 0.4903, 0.9812, 0.0603], ["O", 0.7193, 0.3532, 0.9869], ["O", 0.6258, 0.1836, 0.241], ["Sr", 0.8405, 0.5312, 0.3852], ["Dy", 0.5232, 0.2443, 0.3814], ["Dy", 0.1475, 0.8972, 0.6824], ["Sr", 0.1185, 0.1771, 0.5786], ["O", 0.2961, 0.5778, 0.2329], ["O", 0.5737, 0.5638, 0.1287], ["O", 0.6798, 0.8364, 0.5434], ["O", 0.6646, 0.6089, 0.4476], ["O", 0.8772, 0.785, 0.0273], ["O", 0.2844, 0.9672, 0.2321], ["Dy", 0.6507, 0.8702, 0.7089], ["Dy", 0.3039, 0.4389, 0.3521], ["O", 0.8001, 0.7423, 0.7062], ["Dy", 0.6877, 0.642, 0.6159], ["Sr", 0.3097, 0.0002, 0.0405], ["Sr", 0.5613, 0.516, 0.3229], ["Sr", 0.5592, 0.0072, 0.2333], ["Sr", 0.5755, 0.6227, 0.8685], ["Sr", 0.9053, 0.8637, 0.8474], ["O", 0.1867, 0.3436, 0.9617], ["O", 0.0505, 0.9893, 0.7938]]}, "structure_after_r2scan": {"lattice_angstrom": [[12.179, -0.188, 0.304], [-0.188, 12.148, 0.687], [0.304, 0.687, 12.52]], "sites_fractional": [["Dy", 0.0734, 0.2738, 0.3473], ["Dy", 0.9481, 0.6231, 0.944], ["Dy", 0.3093, 0.2557, 0.9025], ["Sr", 0.9651, 0.6305, 0.6713], ["Sr", 0.5852, 0.3436, 0.1381], ["O", 0.4398, 0.3588, 0.2711], ["O", 0.2663, 0.7415, 0.702], ["Dy", 0.0664, 0.312, 0.0669], ["O", 0.5009, 0.9813, 0.7533], ["O", 0.9208, 0.8833, 0.3432], ["O", 0.3047, 0.8417, 0.4067], ["O", 0.5343, 0.7314, 0.688], ["O", 0.1404, 0.4871, 0.6805], ["Dy", 0.829, 0.3329, 0.5835], ["Sr", 0.3179, 0.2352, 0.1872], ["O", 0.7564, 0.9183, 0.1668], ["O", 0.732, 0.3008, 0.7478], ["O", 0.1354, 0.1045, 0.3841], ["Sr", 0.2034, 0.581, 0.8269], ["O", 0.0472, 0.7235, 0.8187], ["Sr", 0.0429, 0.033, 0.2421], ["O", 0.7918, 0.6791, 0.2242], ["Dy", 0.2984, 0.0201, 0.4243], ["O", 0.7854, 0.9907, 0.7032], ["Sr", 0.8029, 0.1633, 0.0721], ["O", 0.2013, 0.2087, 0.7611], ["Sr", 0.295, 0.3869, 0.6247], ["Sr", 0.3874, 0.5102, 0.0734], ["O", 0.6349, 0.0939, 0.9889], ["O", 0.3597, 0.0709, 0.9167], ["Sr", 0.3946, 0.7997, 0.809], ["O", 0.941, 0.4971, 0.8302], ["O", 0.1661, 0.3671, 0.2137], ["Sr", 0.577, 0.2604, 0.8904], ["O", 0.9578, 0.2151, 0.2131], ["Sr", 0.7911, 0.2509, 0.3348], ["Sr", 0.0489, 0.3434, 0.7946], ["Sr", 0.3776, 0.1083, 0.6839], ["O", 0.0384, 0.8027, 0.5692], ["O", 0.9643, 0.1988, 0.9528], ["Sr", 0.7838, 0.5126, 0.1165], ["O", 0.9342, 0.3476, 0.4258], ["O", 0.9934, 0.4949, 0.0718], ["Sr", 0.8391, 0.1364, 0.7929], ["Sr", 0.576, 0.3838, 0.633], ["Dy", 0.9056, 0.814, 0.1787], ["Sr", 0.6784, 0.7626, 0.0635], ["O", 0.6267, 0.8357, 0.8827], ["Sr", 0.0792, 0.4897, 0.5033], ["O", 0.7701, 0.6014, 0.9335], ["O", 0.955, 0.2434, 0.6633], ["Dy", 0.7725, 0.4492, 0.8407], ["O", 0.2793, 0.5591, 0.4818], ["O", 0.373, 0.6279, 0.9159], ["O", 0.7101, 0.4188, 0.2778], ["O", 0.1325, 0.8603, 0.186], ["O", 0.2382, 0.9955, 0.6016], ["Sr", 0.1168, 0.5677, 0.1924], ["Sr", 0.8755, 0.9095, 0.5506], ["Sr", 0.717, 0.8174, 0.3542], ["O", 0.6805, 0.2781, 0.5014], ["O", 0.1806, 0.1623, 0.0661], ["O", 0.6411, 0.5203, 0.7421], ["O", 0.4551, 0.3993, 0.4795], ["O", 0.026, 0.6116, 0.3481], ["Dy", 0.5253, 0.977, 0.9288], ["Sr", 0.3716, 0.7115, 0.5468], ["Sr", 0.0966, 0.7854, 0.3895], ["Sr", 0.1061, 0.0753, 0.899], ["O", 0.4297, 0.299, 0.7597], ["O", 0.1872, 0.3341, 0.4618], ["O", 0.4286, 0.3095, 0.0209], ["Sr", 0.3348, 0.7805, 0.2342], ["O", 0.8439, 0.5114, 0.5784], ["O", 0.4206, 0.1302, 0.4829], ["O", 0.4646, 0.8864, 0.0859], ["O", 0.7263, 0.3445, 0.9938], ["O", 0.6273, 0.1837, 0.2606], ["Sr", 0.8341, 0.544, 0.3802], ["Dy", 0.529, 0.2552, 0.4049], ["Dy", 0.1343, 0.8568, 0.6886], ["Sr", 0.1055, 0.1398, 0.6086], ["O", 0.3139, 0.5865, 0.2329], ["O", 0.5774, 0.5657, 0.106], ["O", 0.6877, 0.8552, 0.5285], ["O", 0.6547, 0.6331, 0.4421], ["O", 0.9001, 0.7785, 0.0151], ["O", 0.3657, 0.0493, 0.2464], ["Dy", 0.6375, 0.8928, 0.6936], ["Dy", 0.3152, 0.4459, 0.3675], ["O", 0.8068, 0.7474, 0.6883], ["Dy", 0.6816, 0.6609, 0.6096], ["Sr", 0.2848, 0.9917, 0.0907], ["Sr", 0.5662, 0.538, 0.3101], ["Sr", 0.5639, 0.0238, 0.1873], ["Sr", 0.5781, 0.6318, 0.875], ["Sr", 0.8712, 0.8509, 0.8274], ["O", 0.1855, 0.3801, 0.9343], ["O", 0.0293, 0.9857, 0.7603]]}, "run_times": ["r²SCAN and HSE06 on the channel's crystal in our DFT code (8 atoms): 8 s on 16 vCPUs (Intel Xeon).", "melt, quench and vibrations of the glass with PET-MAD, 6 runs (99 atoms): 1,023 to 1,718 s each on 4 vCPUs (AMD EPYC, Intel Xeon).", "r²SCAN relaxation of the glass in our DFT code, 6 runs (99 atoms): 193 to 732 s each on 16 vCPUs (Intel Xeon).", "levels of the glass in our DFT code, once with HSE06 and twice with dielectric-dependent PBE0, 6 runs (99 atoms): 386 to 774 s each on 16 vCPUs (Intel Xeon).", "melt and quench of the insulator on the channel with PET-MAD, 10 runs (266 atoms): 565 to 1,696 s each on 16 vCPUs (AMD EPYC, Intel Xeon).", "r²SCAN relaxation of the stack in our DFT code, 10 runs (362 atoms): 234 to 939 s each on 16 vCPUs (AMD EPYC, Intel Xeon)."]}